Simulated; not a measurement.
{"formula": "Ba3Sr", "space_group": "Cmcm", "property": "Bader charges", "method": {"name": "r²SCAN, with Bader's analysis of the density", "program": "our DFT code", "known_error": "In our tests on over 100 crystals, our DFT code's and VASP's mean charges of an element differed by 0.01 e in the median, and by about 0.3 e at most, in perchlorates, where our DFT code's match a calculation with all the electrons."}, "notes": ["Sites are numbered by element in the order of the structure's list, and are given only where an element's atoms differ by 0.05 e or more.", "A Bader charge is not an oxidation state: in a salt it's usually smaller, and in an alloy it also counts how the atoms share the space.", "Our own script averages the atoms' charges, and gives any maximum of the density on a bond between two like atoms of a non-metal or metalloid to those atoms.", "Electrons between the atoms, as in an electride, count as an atom's unless the density has a maximum there."], "caution": "The crystal's structure or ground state is in some doubt; see the notes after the results.", "structure": {"cell": {"a": 9.999, "b": 14.127, "c": 7.091}, "sites": [["Ba", "4c", 0, 0.1272, 0.25], ["Ba", "8g", 0.2506, 0.3752, 0.25], ["Sr", "4c", 0, 0.6242, 0.25]], "relaxed_in": "r²SCAN", "starting_structure": "a calculated one from the Alexandria database"}, "values": {"mean_charges_e": {"Ba": 0.17, "Sr": -0.5}, "charges_of_unlike_sites_e": {"Ba1": -0.03, "Ba2": 0.26}, "mean_basin_volumes_Å3": {"Ba": 59.5, "Sr": 71.8}}, "ground_state": {"method": "r²SCAN", "program": "our DFT code", "energy_above_hull_meV_per_atom": 26, "magnetic_order": "none", "kind_of_order_is_decided_in_this_method": false}, "notes_on_the_results": {"notes": ["The remaining notes are on the crystal's structure and ground state.", "A rougher run with a net moment of 1 μB held in the primitive cell lay 34 meV per atom lower, so a state with moments probably lies lower."]}, "run_times": {"this_property": ["Our DFT code, r²SCAN single point with Bader charges (8 atoms, 192 k-points): 15 s on 4 vCPUs (AMD EPYC)."]}}